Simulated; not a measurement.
{"material": "amorphous Si₅₀Y₂₉La₂₁ oxide", "family": "silicate glasses and oxynitrides", "design": {"base": "Si", "second": "La", "second_percent": 21, "third": "Y", "third_percent": 29, "fourth": null, "fourth_percent": 0, "nitrogen": 0}, "nominal_atomic_percent": {"La": 7.64, "O": 63.64, "Si": 18.18, "Y": 10.55}, "method": "One cell of this glass, which learned potentials quenched from the melt and DFT then relaxed. One cell's values scatter about the glass's. Springs kept the hot anions from pairing. So fast a quench leaves more disorder than a real glass has, and the composition may really crystallise or unmix. VASP then calculated the cells in r²SCAN+rVV10 at one k-point, without spin. A learned potential proposes how the ions follow a strain or a field, and directions in which it slides are pinned. That can leave one cell's modulus a fifth too high. The moduli are Voigt's averages, an upper bound. Neighbours are counted within 1.32 times the cation's usual distance to its three nearest anions, and their means are over the cations. The mean bond length averages each kind of bond's median. The formation energy is from the elements' crystals and molecules, with no correction. The electrons' responses are plain r²SCAN's. The spectrum is of independent electrons on a finer mesh, with the empty bands raised by HSE06's shift. Tauc's line is fitted where α is 30,000 to 200,000 per cm, and no gap is given where it ends well below the cells' lowest transitions. The index is at 633 nm, from ε∞ in a finite field, with that spectrum's dispersion.", "check_against_measurements": {"summary": "Against measurements on dense films and bulk glasses of oxides and oxynitrides, this method's mean error, and its root-mean-square error in a change, were: density 1% low and 5% (45 cases); Young's modulus 18% low and 21% (29 cases); index 1% high and 3% (34 cases); dielectric constant κ 3% low and 37% (76 cases); Tauc gap 13% low and 23% (31 cases, and 1 with no value). Over amorphous materials of all sorts, they were 1% high and 2% for 50 bond lengths, and 1% high and 13% for 53 coordination numbers. No formation energy or thermal conductivity was compared.", "properties": {"density": {"bar": "met", "least_change_taken_as_resolved": "12%"}, "Young's modulus": {"bar": "missed, with an error in a change of 21% (23% among films), against a bar of 11% and 64% for predicting no change", "least_change_taken_as_resolved": "26%"}, "refractive index": {"bar": "missed, with an error in a change of 4.1% among films, against a bar of 3.5% and 19% for predicting no change", "least_change_taken_as_resolved": "7%"}, "dielectric constant κ": {"bar": "missed, with an error in a change of 37% (45% among films), against a bar of 15% and 90% for predicting no change", "least_change_taken_as_resolved": "45%"}, "Tauc gap": {"bar": "missed, with an error in a change of 23%, against a bar of 9% and 39% for predicting no change", "least_change_taken_as_resolved": "26%"}, "mean bond length": {"bar": "missed, with an error in a change of 2.7% among films, against a bar of 2% and 22% for predicting no change", "least_change_taken_as_resolved": "4%"}, "mean coordination number": {"bar": "missed, with an error in a change of 13% (15% among films), against a bar of 10% and 69% for predicting no change", "least_change_taken_as_resolved": "17%"}}}, "atoms_in_the_cell": {"La": 8, "O": 63, "Si": 18, "Y": 10}, "density_g_per_cm3": 4.249, "youngs_modulus_gpa": 79.441, "mean_coordination": 5.5, "mean_bond_length_angstrom": 2.132, "formation_energy_ev_per_atom": -3.446, "static_dielectric_constant": 11.983, "refractive_index": 1.776, "tauc_gap_ev": 6.287, "bulk_modulus_gpa": 65.992, "shear_modulus_gpa": 30.569, "electronic_dielectric_constant": 3.099, "hse06_gap_between_levels_at_gamma_ev": 5.972, "failures": [], "structure_from_the_learned_potential": {"cubic_cell_side_angstrom": 11.133, "positions_angstrom": {"La": [[9.846, 8.441, 8.126], [0.905, 0.379, 7.34], [5.786, 7.865, 2.217], [2.3, 3.774, 2.682], [5.757, 7.883, 9.057], [8.284, 6.041, 5.138], [5.25, 0.929, 2.222], [0.691, 0.149, 3.169]], "O": [[6.455, 5.312, 2.338], [1.263, 8.008, 5.297], [1.547, 2.844, 0.654], [7.68, 10.72, 7.621], [2.975, 10.54, 7.637], [2.796, 1.455, 3.074], [2.838, 4.538, 7.992], [10.377, 6.952, 10.333], [5.524, 9.692, 6.878], [8.268, 6.09, 0.392], [9.765, 1.753, 2.655], [3.359, 7.632, 1.302], [10.859, 10.207, 5.38], [5.989, 1.807, 10.926], [2.146, 0.201, 5.216], [8.76, 3.683, 4.227], [4.925, 9.935, 1.658], [10.689, 8.353, 3.408], [6.013, 3.649, 4.52], [1.915, 6.769, 10.341], [5.517, 0.014, 9.048], [6.193, 5.376, 9.061], [1.053, 9.223, 8.619], [0.42, 4.661, 9.852], [8.033, 8.052, 3.232], [6.188, 6.855, 4.657], [7.416, 0.982, 3.647], [0.878, 2.732, 6.718], [0.198, 2.894, 4.209], [4.584, 0.21, 4.483], [9.158, 1.787, 7.213], [7.896, 6.611, 7.474], [3.707, 5.08, 0.146], [1.955, 9.585, 2.569], [9.442, 8.45, 1.032], [3.289, 8.013, 7.474], [0.897, 0.286, 0.639], [3.472, 2.592, 5.384], [8.784, 4.56, 9.003], [1.108, 1.85, 9.405], [3.568, 9.032, 9.816], [10.044, 10.812, 8.546], [1.668, 5.856, 1.696], [7.864, 0.753, 1.076], [9.761, 7.813, 5.83], [8.158, 8.251, 9.834], [4.336, 5.713, 6.211], [3.743, 0.749, 11.01], [8.121, 1.318, 9.566], [5.789, 7.19, 0.026], [4.216, 5.376, 3.59], [5.932, 1.388, 6.789], [7.825, 3.36, 0.338], [9.318, 10.408, 2.72], [10.345, 4.556, 6.258], [3.786, 7.728, 4.422], [4.758, 3.308, 2.149], [1.556, 4.918, 5.004], [10.239, 2.29, 10.892], [4.335, 2.444, 9.003], [10.438, 4.341, 2.24], [7.119, 4.168, 6.891], [0.435, 6.615, 8.083]], "Si": [[4.678, 6.407, 4.827], [9.287, 8.761, 2.602], [2.749, 6.331, 0.553], [8.773, 0.601, 8.266], [7.533, 5.154, 8.14], [0.556, 6.266, 9.629], [4.827, 1.2, 9.92], [0.495, 3.823, 5.585], [8.533, 0.693, 2.553], [3.304, 1.2, 4.634], [9.979, 3.265, 3.303], [8.919, 7.447, 10.997], [7.63, 1.844, 10.993], [2.664, 9.159, 8.481], [0.623, 1.696, 11.006], [5.485, 4.331, 3.17], [10.915, 8.638, 5.079], [6.067, 11.07, 7.495]], "Y": [[10.454, 3.385, 8.214], [6.166, 5.005, 0.158], [2.611, 3.558, 9.858], [2.191, 6.223, 6.771], [2.953, 9.936, 0.592], [1.901, 7.569, 3.143], [7.507, 2.359, 5.533], [3.709, 9.616, 5.724], [9.757, 4.403, 0.192], [4.613, 3.575, 6.967]]}}, "structure_relaxed_by_dft": {"cubic_cell_side_angstrom": 11.115, "positions_angstrom": {"La": [[9.821, 8.436, 8.112], [0.901, 0.383, 7.338], [5.791, 7.848, 2.215], [2.297, 3.777, 2.682], [5.719, 7.856, 9.041], [8.286, 6.03, 5.124], [5.248, 0.937, 2.218], [0.679, 0.14, 3.165]], "O": [[6.449, 5.304, 2.335], [1.293, 8.021, 5.296], [1.525, 2.837, 0.66], [7.664, 10.712, 7.587], [2.97, 10.525, 7.629], [2.783, 1.447, 3.042], [2.818, 4.538, 7.984], [10.361, 6.953, 10.313], [5.499, 9.675, 6.843], [8.255, 6.082, 0.404], [9.748, 1.75, 2.65], [3.36, 7.624, 1.297], [10.839, 10.202, 5.394], [5.984, 1.816, 10.899], [2.129, 0.229, 5.21], [8.748, 3.677, 4.232], [4.932, 9.923, 1.662], [10.697, 8.356, 3.404], [5.993, 3.631, 4.517], [1.916, 6.768, 10.314], [5.504, 0.005, 9.028], [6.173, 5.358, 9.047], [1.048, 9.205, 8.614], [0.425, 4.655, 9.846], [8.043, 8.005, 3.235], [6.189, 6.823, 4.65], [7.393, 0.983, 3.635], [0.901, 2.727, 6.719], [0.204, 2.863, 4.209], [4.572, 0.227, 4.477], [9.162, 1.791, 7.188], [7.885, 6.594, 7.456], [3.7, 5.066, 0.145], [1.988, 9.573, 2.604], [9.433, 8.443, 1.029], [3.287, 7.992, 7.479], [0.881, 0.275, 0.655], [3.449, 2.628, 5.331], [8.77, 4.552, 8.997], [1.097, 1.841, 9.394], [3.568, 9.022, 9.814], [10.028, 10.797, 8.534], [1.66, 5.851, 1.687], [7.855, 0.741, 1.063], [9.778, 7.783, 5.825], [8.133, 8.241, 9.817], [4.327, 5.707, 6.213], [3.732, 0.748, 10.989], [8.104, 1.333, 9.531], [5.769, 7.158, 0.03], [4.205, 5.364, 3.589], [5.9, 1.392, 6.775], [7.819, 3.357, 0.359], [9.293, 10.385, 2.729], [10.354, 4.554, 6.246], [3.794, 7.721, 4.418], [4.75, 3.307, 2.128], [1.562, 4.911, 4.969], [10.2, 2.278, 10.875], [4.326, 2.441, 8.98], [10.433, 4.341, 2.255], [7.102, 4.146, 6.886], [0.423, 6.603, 8.059]], "Si": [[4.674, 6.395, 4.827], [9.285, 8.74, 2.602], [2.748, 6.323, 0.546], [8.76, 0.607, 8.24], [7.517, 5.14, 8.129], [0.552, 6.26, 9.608], [4.822, 1.198, 9.901], [0.52, 3.807, 5.573], [8.516, 0.688, 2.545], [3.287, 1.217, 4.61], [9.968, 3.256, 3.308], [8.903, 7.436, 10.979], [7.631, 1.845, 10.97], [2.66, 9.143, 8.479], [0.604, 1.684, 10.997], [5.477, 4.322, 3.165], [10.916, 8.634, 5.078], [6.046, 11.049, 7.47]], "Y": [[10.448, 3.396, 8.205], [6.145, 4.977, 0.161], [2.606, 3.546, 9.846], [2.177, 6.217, 6.755], [2.951, 9.927, 0.611], [1.917, 7.548, 3.147], [7.489, 2.351, 5.527], [3.672, 9.609, 5.696], [9.748, 4.399, 0.207], [4.604, 3.567, 6.943]]}}, "run_times": ["melt and quench on the learned potential PET-MAD-S 1.6 (with VASP's single points, to correct its pressure), 6 runs (99 atoms): 7,115 to 8,334 s each on 4 vCPUs (AMD EPYC).", "r²SCAN+rVV10 relaxation in VASP, 6 runs (99 atoms): 379 to 890 s each on 16 vCPUs (AMD EPYC).", "r²SCAN response to a field in VASP, 4 runs (99 atoms): 1,844 to 4,020 s each on 16 vCPUs (AMD EPYC).", "r²SCAN+rVV10 force constants in VASP, 4 runs (99 atoms): 595 to 1,409 s each on 16 vCPUs (AMD EPYC, Intel Xeon).", "r²SCAN+rVV10 elastic constants in VASP, 6 runs (99 atoms): 878 to 1,375 s each on 16 vCPUs (AMD EPYC).", "HSE06 levels in VASP, 4 runs (99 atoms): 211 to 969 s each on 16 vCPUs (AMD EPYC, Intel Xeon).", "r²SCAN optical spectrum in VASP, 4 runs (99 atoms): 679 to 1,236 s each on 16 vCPUs (AMD EPYC, Intel Xeon).", "r²SCAN response to a field in VASP (again, by damped steps, as the Born charges had missed their sum rule) (99 atoms): 2,963 s on 16 vCPUs (AMD EPYC)."]}